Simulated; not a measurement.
{"formula": "La4Ni3Ag", "space_group": "Pmm2", "property": "plasma frequency and Fermi velocity", "method": {"name": "r²SCAN", "program": "The DFT code and BoltzTraP2 26.3.1", "known_error": "In our tests on 28 metals, its plasma frequencies missed the measured ones by 13% in the median and were mostly too high, most of all in the magnets Fe and FeSn, at 1.7 and 2.6 times the measured."}, "notes": ["BoltzTraP2 interpolated the bands from 477 irreducible k-points. The sums over the Fermi surface are at 300 K, without spin–orbit coupling. The plasma frequency is Drude's, unscreened. All electrons are taken to have one mean free path λ, which isn't calculated. Correlations that make electrons heavier are left out."], "structure": {"cell": {"a": 3.974, "b": 4.707, "c": 10.362}, "sites": [["La", "1a", 0, 0, 0], ["La", "1b", 0, 0.5, 0.2958], ["La", "1c", 0.5, 0, 0.4902], ["La", "1d", 0.5, 0.5, 0.7503], ["Ni", "1a", 0, 0, 0.692], ["Ni", "1b", 0, 0.5, 0.5586], ["Ni", "1c", 0.5, 0, 0.2141], ["Ag", "1d", 0.5, 0.5, 0.0653]], "relaxed_in": "r²SCAN", "starting_structure": "a calculated one from the Alexandria database"}, "values": {"plasma_frequency_eV": 3.58, "rms_fermi_velocity_1e5_m_per_s": 3.8, "resistivity_times_mean_free_path_1e-16_ohm_m2": 15.6, "lowest_plasma_frequency_eV": 3.19, "highest_plasma_frequency_eV": 3.83, "resistivity_times_mean_free_path_along_best_axis_1e-16_ohm_m2": 13.0, "resistivity_times_mean_free_path_along_worst_axis_1e-16_ohm_m2": 18.7}, "ground_state": {"method": "r²SCAN", "program": "dft", "energy_above_hull_meV_per_atom": 31, "magnetic_order": "none"}, "notes_on_the_results": {"notes": ["The plasma frequency is 3.83 eV along b, 3.69 along a and 3.19 along c, with a root mean square of 3.58. On their own k-mesh, these sums have 0.82 states per eV and atom at the Fermi level.", "The resistivity times λ is 13.0 × 10⁻¹⁶ Ω m² along b, 16.1 along a and 18.7 along c, with a harmonic mean of 15.6."]}, "run_times": {"this_property": ["r²SCAN single point with band energies (8 atoms, 240 k-points, bands at 80 k-points): 40 s on 4 vCPUs (AMD EPYC).", "r²SCAN single point with band energies, 4 runs (8 atoms, 240 k-points): from 19 s (bands at 198 k-points) to 44 s (bands at 320 k-points) on 16 vCPUs (AMD EPYC), summing to 2.1 min.", "BoltzTraP2, band interpolation and Boltzmann transport, 3 runs (8 atoms, 6 bands): from 3 s (80 irreducible k-points) to 3 s (477 irreducible k-points) on 4 vCPUs (AMD EPYC), summing to 9 s.", "Together these used 37 vCPU-minutes."]}}